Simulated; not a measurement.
{"formula": "AuSi", "space_group": "C2/m", "property": "electric field gradients and quadrupole couplings", "method": {"name": "r²SCAN", "program": "dft", "known_error": "These runs use's own PAW data, which differ from the ground state's."}, "notes": ["The gradients are for atoms at rest. Vzz is the tensor's principal value of largest size. A coupling is the size of eQVzz/h, for the isotope's tabulated quadrupole moment Q (Stone, IAEA, INDC(NDS)-0833, 2021).", "Spin–orbit coupling is left out, which can move the gradients at and beside Au. In our tests it moved some heavy elements' by next to nothing, and Bi's in Bi₂Se₃ by over half."], "caution": "Some of these results are doubtful; see the notes after them.", "structure": {"cell": {"a": 7.151, "b": 4.702, "c": 4.847, "beta": 112.48}, "sites": [["Au", "4i", 0.2356, 0, 0.3294], ["Si", "4i", 0.3202, 0, 0.885]], "relaxed_in": "r²SCAN", "starting_structure": "a calculated one from the Alexandria database"}, "values": {"sites": {"Au": {"Vzz_1e21_V_per_m2": 47.5, "asymmetry": 0.19, "Vzz_axis": "at 76° to its shortest bond (to Si)", "isotope": "197Au", "quadrupole_coupling_size_MHz": 628, "highest_NQR_line_MHz": 316}, "Si": {"Vzz_1e21_V_per_m2": 3.26, "asymmetry": 0.56}}}, "ground_state": {"method": "r²SCAN", "program": "dft", "energy_above_hull_meV_per_atom": 0, "magnetic_order": "none"}, "notes_on_the_results": {"notes": ["By Löwdin's projections in the DFT code, Au's d orbitals hold 9.58 electrons, and dxy + dx²−y² − (dxz + dyz)/2 − dz² is −0.22, with z along the axis of Vzz. These counts move charge from anions to cations, so they compare only between sites with like neighbours, and to about 0.03 electron. A positive imbalance makes Vzz more positive, but uneven p orbitals, which aren't counted, often outweigh it.", "The gradient at Au is less sure than the known error says. Those of linear gold(I) were 11 to 38% too small, and those of square-planar gold(III) up to 1.9 mm/s off, most of all where the measured one is near zero.", "At Si, a coarser mesh of k-points may change the gradient by up to a quarter, or by 0.04 × 10²¹ V/m² where it is small."]}, "run_times": {"this_property": ["r²SCAN single point with electric field gradients (4 atoms, 14,196 k-points): 46 s on 16 vCPUs (Intel Xeon).", "r²SCAN single point with electric field gradients on a coarser k-mesh as a check (4 atoms, 5,415 k-points): 83 s on 4 vCPUs (Intel Xeon).", "r²SCAN single point (4 atoms, 2,800 k-points): 12 s on 16 vCPUs (AMD EPYC).", "Together these used 21 vCPU-minutes."]}}